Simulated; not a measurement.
{"formula": "MoN2", "space_group": "P-6m2", "property": "second-order optical susceptibility", "method": {"name": "r²SCAN perturbation theory to third order, for the electrons at low frequency with the ions held", "program": "The DFT code, with our own scripts for the figures over directions", "known_error": "In our tests on CdTe, ZnGeP₂, GaAs and ZnO, whose gaps in r²SCAN are under 1.5 eV, the largest entries were 1.2, 1.2, 1.35 and 3.2 times those measured with infrared light (ZnO's by Zu et al., arXiv:2304.14532), and a smaller entry was far rougher."}, "notes": ["The response has local fields but no excitons, and keeps r²SCAN's own gap, which is about 1.4 eV on its k-mesh, though a mesh can miss the band edges.", "d is half of χ⁽²⁾, in Voigt's notation with x along a and z along c. Symmetry, and Kleinman's at low frequency, gives the entries that aren't listed, and all change sign in the inverted crystal.", "A powder's d is Kurtz and Perry's root mean square over orientations, which ignores phase matching. The largest d is a size, without its sign.", "A direction in square brackets is a lattice vector's."], "caution": "The crystal's structure or ground state is in some doubt; see the notes after the results.", "structure": {"cell": {"a": 2.906, "c": 3.876}, "sites": [["Mo", "1a", 0, 0, 0], ["N", "2h", "1/3", "2/3", 0.3205]], "relaxed_in": "r²SCAN", "starting_structure": "a calculated one from the Open Quantum Materials Database"}, "values": {"powder_d_pm_per_V": 26.1, "largest_d_with_pump_and_harmonic_polarised_alike_pm_per_V": 37.9, "light_polarised_for_that_d": "along [1 −1 0]", "d_pm_per_V": {"d22": -37.9}, "refractive_indices_for_light_polarised": {"across c": 3.979, "along c": 3.602}, "miller_ratio_pm_per_V": 0.01}, "ground_state": {"method": "r²SCAN", "program": "dft", "energy_above_hull_meV_per_atom": 41, "magnetic_order": "none"}, "notes_on_the_results": {"notes": ["Miller's ratio is the powder's d over the cube of the mean linear susceptibility. The run bounds its own numerical error at 0.09 pm/V in an entry of d.", "The remaining notes are on the crystal's structure and ground state.", "Another structure of this formula, one built by analogy in space group P6_3/mmc, lies 10 meV per atom below the crystal.", "At its size, the gap in r²SCAN is typically 20 to 40% too narrow, by our tests, and can be under half the real one."]}, "run_times": {"this_property": ["r²SCAN DFPT Raman tensors and χ⁽²⁾ with their ground state (3 atoms, 384 k-points, 1,690-point k-mesh for the density and further k-points of its own for the field's response): 23 s on 16 vCPUs (AMD EPYC)."]}}